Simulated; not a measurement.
{"formula": "InGa3As4", "space_group": "P-43m", "property": "point defect", "of": {"defect": "Mg on In's site"}, "method": {"name": "r²SCAN+rVV10 supercell at one k-point, searched from several starting structures in PBEsol, corrected for its size, and set against HSE06's band edges", "program": "VASP 6.6.1, with our DFT code for the band edges and the permittivity, and pydefect 0.10.1 for the correction", "known_error": "Twenty-four acceptors' levels were 0.26 eV from measured ones on average, and mostly too deep; formation energies were 0.5 eV off for Schottky and Frenkel pairs, nearly all in halides, and a like calculation of neutral oxygen vacancies was 0.8 eV off."}, "notes": ["Charges from +1 to −1 were calculated, in a supercell of 48 atoms whose images lie 10.0 Å apart. There, at one mean-value k-point, away from Γ, VASP relaxed six defect structures with PBEsol, and then, with r²SCAN+rVV10, the best at each charge that the defect held. A relaxation stops, often at its first step in the second functional, once it is predicted to gain under 4 meV more in the first or 8 meV in the second, and that gain is counted. One that runs out of steps may have up to 50 meV left. The size correction (after Kumagai and Oba) uses a static permittivity of 14.3.", "Only the nearest neighbours are listed, so longer bonds may be left out."], "caution": "The crystal's structure or ground state is in some doubt; see the notes after the results.", "structure": {"cell": {"a": 5.757}, "sites": [["In", "1a", 0, 0, 0], ["Ga", "3c", 0, 0.5, 0.5], ["As", "4e", 0.2596, 0.2596, 0.2596]], "relaxed_in": "r²SCAN+rVV10", "starting_structure": "an ordered model of a disordered alloy, made by putting other elements into a structure from the Materials Project or the Crystallography Open Database and relaxing it with the learned potential PET-OMat"}, "values": {"host_band_gap_eV": 1.0, "stable_charges": [0, -1], "transition_levels": [{"charges": "0/-1", "above_valence_band_eV": 0.03, "below_conduction_band_eV": 0.97, "kind": "shallow acceptor"}], "formation_energy_with_fermi_level_at_valence_band_top_eV": {"0": 0.9, "-1": 0.93}, "formation_energy_with_fermi_level_in_mid_gap_eV": 0.43, "growth_for_these_energies": {"favours_the_defect": "most", "chemical_potentials_from_elements_at_0_K_eV": {"Mg": -1.26, "In": -0.66}, "in_equilibrium_with": ["the phases into which the crystal would decompose, in its place", "solid GaAs from the Materials Project", "solid Mg₃As₂ from the Materials Project", "solid MgAs₄ from the Materials Project"]}}, "ground_state": {"method": "r²SCAN+rVV10", "program": "our DFT code", "energy_above_hull_meV_per_atom": 20, "magnetic_order": "none"}, "notes_on_the_results": {"notes": ["Aligned by the mean electrostatic potential, HSE06's valence-band top lies 0.15 eV below r²SCAN+rVV10's, and its conduction-band bottom 0.24 eV above r²SCAN+rVV10's, whose gap is 0.61 eV with the supercell's settings. Unless it is said below, a deep level stays put while those edges move, so its depth changes by that edge's shift.", "The level (0/−1) is shallow: no deeper state of its hole was found by a search that began in PBEsol, and a hydrogen-like model with a calculated band mass of 0.43 free-electron masses binds it by roughly 0.029 eV.", "At a charge of −1, it has 4 As at 2.52 Å, where In had 4 As at 2.59 Å.", "These energies put the crystal 20 meV per atom above its competing phases of other formulas, which is within the functional's error, so it is taken as level with them, which narrows the chemical potentials' range or fixes them.", "With the Fermi level less than 0.07 eV below the conduction-band bottom its energy is below zero, so it would form until it had pushed the Fermi level back.", "The remaining notes are on the crystal's structure and ground state.", "At its size, the gap in r²SCAN+rVV10 is typically 20 to 40% too narrow, by our tests, and can be under half the real one."]}, "run_times": {"this_property": ["Our DFT code, r²SCAN single point, 2 runs (8 atoms): 5 s (54 k-points) and 7 s (256 k-points) on 4 vCPUs (AMD EPYC).", "Our DFT code, r²SCAN single point with band energies, 3 runs (8 atoms): from 5 s (128 k-points, bands at 2 k-points) to 11 s (128 k-points, bands at 48 k-points) on 4 vCPUs (AMD EPYC), summing to 21 s.", "Our DFT code, HSE06 single point with band energies (8 atoms, 5×5×5 k-mesh, bands at 1 k-point): 36 s on 16 vCPUs (AMD EPYC).", "Our DFT code, r²SCAN DFPT Γ-point phonons, permittivity and Born charges with their ground state (8 atoms, 256 k-points, 256-point k-mesh for the density and further k-points of its own for the field's response): 33 s on 16 vCPUs (AMD EPYC).", "pydefect, finite-size charge corrections, 5 runs: 2 to 3 s each on 4 vCPUs (AMD EPYC), summing to 12 s.", "Its runs, timed or not, include those on the perfect crystal, and any on an element, but not those behind its hull of competing phases."]}}